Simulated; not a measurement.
{"formula": "V3SiN", "space_group": "Cmcm", "property": "Bader charges", "method": {"name": "r²SCAN, with Bader's analysis of the density", "program": "our DFT code", "known_error": "In our tests on over 100 crystals, our DFT code's and VASP's mean charges of an element differed by 0.01 e in the median, and by about 0.3 e at most, in perchlorates, where our DFT code's match a calculation with all the electrons."}, "notes": ["A Bader charge is not an oxidation state: in a salt it's usually smaller, and in an alloy it also counts how the atoms share the space.", "Our own script averages the atoms' charges, and gives any maximum of the density on a bond between two like atoms of a non-metal or metalloid to those atoms.", "Electrons between the atoms, as in an electride, count as an atom's unless the density has a maximum there."], "values": {"mean_charges_e": {"V": 1.03, "Si": -1.35, "N": -1.73}, "mean_basin_volumes_Å3": {"V": 9.8, "Si": 17.2, "N": 9.5}}, "structure": {"cell": {"a": 3.006, "b": 9.785, "c": 7.646}, "sites": [["V", "4c", 0, 0.0469, 0.25], ["V", "8f", 0, 0.3673, 0.0455], ["Si", "4c", 0, 0.746, 0.25], ["N", "4a", 0, 0, 0]], "relaxed_in": "r²SCAN", "starting_structure": "a calculated one, made by putting other elements into a structure from the Materials Project or the Crystallography Open Database and relaxing it with the learned potential PET-OMat"}, "ground_state": {"method": "r²SCAN", "program": "our DFT code", "energy_above_hull_meV_per_atom": 31, "magnetic_order": "none"}, "run_times": {"this_property": ["Our DFT code, r²SCAN single point with Bader charges (10 atoms, 800 k-points): 33 s on 4 vCPUs (AMD EPYC)."]}}